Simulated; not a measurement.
{"material": "Ru(0001) on SrSnO₃(001) (orthorhombic perovskite structure)", "family": "metal films on oxides and halides", "design": {"metal": "Ru(0001)", "substrate": "SrSnO3(001)"}, "interface": "Ru(0001) on SrSnO₃(001) (orthorhombic perovskite structure)", "metal_structure": "hcp", "model": "A clean film on a clean face, at 0 K. It is strained to a common cell with at least six of its atoms to a layer, and never to a smaller one or a multiple of that, even where the two lattices match, so it usually meets the face at many different sites. The work of adhesion is the work to part them, or twice the metal's surface energy if that is less. The contact angle follows from it by the Young–Dupré equation.", "method": "r²SCAN+rVV10 with PAW at 450 eV, in the DFT code. The learned potential PET-MAD searched for the face's reconstruction and the film's placing, and DFT relaxed the lowest that it found, with the ceramic's lower half held and the film's outer layers rigid. There is no dipole correction. Each material's crystal and surface energy, and an insulator's band edges, were calculated once beforehand, and aren't among this design's timed runs.", "check_against_measurements": {"summary": "The work of adhesion was compared with published wetting, mostly read at second hand (Harding 1970, Ogino 1973, Li 1992, Gladkikh 2015, and others). Nearly all is of liquid drops, whose works were divided by 0.78, the median ratio of the liquids' measured tensions to the calculated surface energies. On 46 pairs, changes were 0.73 J/m² off, against 0.84 for predicting none, but changes of substrate alone were no better than predicting none, and Fe, Co and Ni on silica came out about 1 J/m² too low. So the least change is supported only for a change of metal. A single contact angle, fitted to all pairs, does better, at 0.60. Pairs that reacted in the laboratory were left out, though some are allowed here, such as Ti on MgO. The angle was not scored, and the height and the barrier are unchecked. Three pairs that were found later, on Y₂O₃ and BaTiO₃, were missed by 0.4 to 0.6 J/m², and leave those figures nearly as they are. Only 16 of the listed crystals were compared, so the rest are unchecked, as are films of Sb, Bi and compounds.", "properties": {"work of adhesion": {"bar": "missed, with an error in a change of 0.73 J/m² where at most 0.45 was allowed, and 73% of signs right where 80% were needed", "least_change_taken_as_resolved": "0.8 J/m²"}}, "failed": {"a work of adhesion's change between two substrates": "an error in a change of 0.68 J/m², against a bar of 0.45 and 0.60 for predicting no change"}}, "warnings": ["A barrier below about 1 eV may be no barrier at all, since r²SCAN's Fermi level stops near its own conduction edge, which lies up to 0.8 eV below HSE06's."], "caution": "Some of these results are doubtful; see the notes after them.", "work_of_adhesion_J_per_m2": 2.25, "work_to_part_J_per_m2": 2.25, "work_to_part_before_sides_relax_J_per_m2": 4.14, "work_to_part_by_PET_MAD_J_per_m2": 1.66, "given_back_as_sides_relax_J_per_m2": {"film": 0.14, "ceramic": 1.75}, "contact_angle_degrees": 108, "metal_surface_energy_J_per_m2": 3.24, "ceramic_surface_energy_mean_of_both_faces_J_per_m2": 1.62, "first_layer_above_highest_ceramic_atom_angstrom": 1.42, "first_layer_to_nearest_ceramic_atom": {"Ru–O": {"least_angstrom": 2.02, "mean_angstrom": 2.3, "film_atoms": 15, "film_atoms_near_the_least": 13, "near_means_within_angstrom": 0.35}, "Ru–Sr": {"least_angstrom": 3.16, "mean_angstrom": 3.57, "film_atoms": 15, "film_atoms_near_the_least": 7, "near_means_within_angstrom": 0.35}, "Ru–Sn": {"least_angstrom": 2.69, "mean_angstrom": 3.31, "film_atoms": 15, "film_atoms_near_the_least": 5, "near_means_within_angstrom": 0.35}}, "in_the_top_angstrom_of_a_cell_of_the_bare_face": "3 O and 2 Sr", "area_angstrom2": 92.2, "film_principal_strains": [0.0482, -0.0685], "angle_as_laid_between_film_shortest_in_plane_bond_and_face_shortest_repeat_degrees": 25.2, "k_mesh": [3, 2, 1], "electron_barrier_with_HSE06_edges_eV": 0.25, "ceramic_HSE06_gap_on_its_mesh_eV": 3.64, "barrier_range_over_the_middle_atoms_eV": 0.49, "barrier_definition": "The bulk's HSE06 conduction edge, lined up on the electrostatic potential at the slab's middle atoms, less the slab's r²SCAN+rVV10 Fermi level. The range is the span of those atoms' line-ups. That span is between single sites of a thin, relaxed slab, and isn't the mean's error. In 173 test designs the innermost atoms alone moved the mean by at most about 0.25 eV.", "bulk_HSE06_and_r2SCAN_edges_seconds_on_16_CPUs": 79, "crystals": ["SrSnO₃ is indexed in Pnma, with a = 5.713 Å, b = 8.066 Å, c = 5.703 Å, as DFT relaxed it. It started from the Crystallography Open Database's entry 9014162, which PET-MAD relaxed first."], "structure_relaxed_by_PET_MAD": {"cell_angstrom": [[0.0, 8.066, 0.0], [-11.426, 0.0, 0.0], [0.0, 0.0, 29.798]], "elements": ["O", "O", "O", "O", "O", "O", "Sr", "Sr", "Sn", "Sn", "Sn", "Sn", "Sr", "Sr", "O", "O", "O", "O", "O", "O", "O", "O", "O", "O", "O", "O", "Sr", "Sr", "Sn", "Sn", "Sn", "Sn", "Sr", "Sr", "O", "O", "O", "O", "O", "O", "O", "O", "O", "O", "O", "O", "Sr", "Sr", "Sn", "Sn", "Sn", "Sn", "Sr", "Sr", "O", "O", "O", "O", "O", "O", "O", "O", "O", "O", "O", "O", "Sr", "Sr", "Sn", "Sn", "Sn", "Sn", "Sr", "Sr", "O", "O", "O", "O", "O", "O", "Ru", "Ru", "Ru", "Ru", "Ru", "Ru", "Ru", "Ru", "Ru", "Ru", "Ru", "Ru", "Ru", "Ru", "Ru", "Ru", "Ru", "Ru", "Ru", "Ru", "Ru", "Ru", "Ru", "Ru", "Ru", "Ru", "Ru", "Ru", "Ru", "Ru", "Ru", "Ru", "Ru", "Ru", "Ru", "Ru", "Ru", "Ru", "Ru", "Ru", "Ru", "Ru", "Ru", "Ru", "Ru", "Ru", "Ru", "Ru", "Ru", "Ru", "Ru", "Ru", "Ru", "Ru", "Ru", "Ru", "Ru", "Ru", "Ru", "Ru"], "positions_angstrom": [[-1.129, 3.951, 5.5], [-6.842, 3.951, 5.5], [-1.13, 0.073, 5.5], [-6.843, 0.073, 5.5], [-3.128, 6.045, 6.09], [-8.841, 6.045, 6.09], [-5.686, 2.012, 6.402], [-11.399, 2.012, 6.402], [-2.732, 8.012, 6.592], [-8.445, 8.012, 6.592], [-2.731, 4.078, 6.592], [-8.444, 4.078, 6.592], [-0.01, 6.045, 6.175], [-5.724, 6.045, 6.175], [-3.112, 2.013, 6.692], [-8.826, 2.013, 6.692], [-4.515, 4.247, 7.628], [-10.228, 4.247, 7.628], [-4.516, 7.845, 7.628], [-10.229, 7.845, 7.628], [-1.723, 4.28, 8.316], [-7.436, 4.28, 8.316], [-1.723, 7.815, 8.317], [-7.436, 7.815, 8.317], [-0.108, 2.014, 8.949], [-5.821, 2.014, 8.949], [-3.033, 6.046, 9.419], [-8.746, 6.046, 9.419], [-5.695, 0.004, 9.339], [-11.408, 0.004, 9.339], [-5.695, 4.025, 9.338], [-11.408, 4.025, 9.338], [-2.725, 2.015, 9.396], [-8.438, 2.015, 9.396], [-5.586, 6.048, 9.71], [-11.299, 6.048, 9.71], [-4.097, 3.747, 10.606], [-9.81, 3.747, 10.606], [-4.097, 0.286, 10.606], [-9.81, 0.286, 10.606], [-1.198, 3.814, 11.038], [-6.893, 3.826, 11.051], [-1.184, 0.225, 11.044], [-6.882, 0.216, 11.051], [-2.858, 6.052, 11.912], [-8.484, 6.057, 11.968], [-5.546, 2.027, 12.111], [-11.267, 2.037, 12.133], [-2.819, -0.013, 12.229], [-8.533, 0.006, 12.223], [-2.842, 4.038, 12.236], [-8.556, 4.032, 12.219], [-0.098, 6.037, 12.23], [-5.785, 6.065, 12.231], [-2.902, 2.01, 12.537], [-8.626, 2.014, 12.483], [-4.433, 4.376, 13.619], [-10.17, 4.276, 13.511], [-4.328, 7.767, 13.694], [-10.067, 7.813, 13.62], [-1.576, 4.341, 13.858], [-7.321, 4.192, 13.906], [-1.5, 7.712, 13.856], [-7.264, 7.898, 13.908], [-0.107, 2.012, 14.599], [-5.486, 2.031, 14.539], [-3.01, 6.009, 14.955], [-8.632, 6.026, 14.931], [-5.703, 8.172, 15.242], [-11.405, 8.087, 15.169], [-5.741, 3.955, 15.213], [-11.445, 3.98, 15.179], [-2.782, 1.926, 14.924], [-8.445, 2.022, 14.866], [-5.854, 6.076, 15.632], [0.361, 5.988, 15.66], [-3.271, 3.861, 16.403], [-9.544, 3.707, 16.192], [-2.376, -0.141, 16.513], [-9.078, 0.323, 16.54], [-13.068, 9.286, 17.978], [-15.304, 10.576, 17.921], [-6.116, 8.986, 17.843], [-8.482, 9.79, 18.039], [-10.665, 11.131, 17.87], [-13.013, 12.014, 17.636], [-15.304, 13.132, 17.981], [-6.207, 11.608, 17.846], [-8.536, 12.518, 17.895], [-10.791, 13.817, 17.83], [-13.052, 14.743, 17.982], [-15.339, 7.859, 17.837], [-6.133, 14.312, 17.764], [-8.429, 15.218, 17.974], [-10.716, 8.442, 17.764], [-11.466, 9.724, 19.955], [-13.785, 10.722, 19.994], [-16.088, 9.121, 19.994], [-6.902, 10.271, 20.019], [-9.245, 11.226, 20.029], [-11.509, 12.391, 19.944], [-13.806, 13.369, 20.012], [-16.105, 11.806, 20.032], [-6.915, 12.973, 19.942], [-9.277, 13.878, 19.977], [-11.479, 15.099, 19.987], [-13.838, 7.998, 20.045], [-16.089, 14.528, 19.969], [-6.882, 15.65, 19.975], [-9.261, 8.5, 20.074], [-13.024, 9.442, 22.17], [-15.309, 10.518, 22.17], [-6.168, 8.905, 22.17], [-8.453, 9.98, 22.17], [-10.738, 11.056, 22.17], [-13.024, 12.131, 22.17], [-15.309, 13.207, 22.17], [-6.168, 11.594, 22.17], [-8.453, 12.669, 22.17], [-10.738, 13.744, 22.17], [-13.024, 14.82, 22.17], [-15.309, 7.829, 22.17], [-6.168, 14.282, 22.17], [-8.453, 15.358, 22.17], [-10.738, 8.367, 22.17], [-11.5, 9.622, 24.298], [-13.786, 10.697, 24.298], [-16.071, 9.084, 24.298], [-6.93, 10.16, 24.298], [-9.215, 11.235, 24.298], [-11.5, 12.311, 24.298], [-13.786, 13.386, 24.298], [-16.071, 11.773, 24.298], [-6.93, 12.848, 24.298], [-9.215, 13.924, 24.298], [-11.5, 14.999, 24.298], [-13.786, 8.009, 24.298], [-16.071, 14.462, 24.298], [-6.93, 15.537, 24.298], [-9.215, 8.546, 24.298]]}, "structure_relaxed_by_DFT": {"cell_angstrom": [[0.0, 8.066, 0.0], [-11.426, 0.0, 0.0], [0.0, 0.0, 29.798]], "elements": ["O", "O", "O", "O", "O", "O", "Sr", "Sr", "Sn", "Sn", "Sn", "Sn", "Sr", "Sr", "O", "O", "O", "O", "O", "O", "O", "O", "O", "O", "O", "O", "Sr", "Sr", "Sn", "Sn", "Sn", "Sn", "Sr", "Sr", "O", "O", "O", "O", "O", "O", "O", "O", "O", "O", "O", "O", "Sr", "Sr", "Sn", "Sn", "Sn", "Sn", "Sr", "Sr", "O", "O", "O", "O", "O", "O", "O", "O", "O", "O", "O", "O", "Sr", "Sr", "Sn", "Sn", "Sn", "Sn", "Sr", "Sr", "O", "O", "O", "O", "O", "O", "Ru", "Ru", "Ru", "Ru", "Ru", "Ru", "Ru", "Ru", "Ru", "Ru", "Ru", "Ru", "Ru", "Ru", "Ru", "Ru", "Ru", "Ru", "Ru", "Ru", "Ru", "Ru", "Ru", "Ru", "Ru", "Ru", "Ru", "Ru", "Ru", "Ru", "Ru", "Ru", "Ru", "Ru", "Ru", "Ru", "Ru", "Ru", "Ru", "Ru", "Ru", "Ru", "Ru", "Ru", "Ru", "Ru", "Ru", "Ru", "Ru", "Ru", "Ru", "Ru", "Ru", "Ru", "Ru", "Ru", "Ru", "Ru", "Ru", "Ru"], "positions_angstrom": [[-1.129, 3.951, 5.5], [-6.842, 3.951, 5.5], [-1.13, 0.073, 5.5], [-6.843, 0.073, 5.5], [-3.128, 6.045, 6.09], [-8.841, 6.045, 6.09], [-5.686, 2.012, 6.402], [-11.399, 2.012, 6.402], [-2.732, 8.012, 6.592], [-8.445, 8.012, 6.592], [-2.731, 4.078, 6.592], [-8.444, 4.078, 6.592], [-0.01, 6.045, 6.175], [-5.724, 6.045, 6.175], [-3.112, 2.013, 6.692], [-8.826, 2.013, 6.692], [-4.515, 4.247, 7.628], [-10.228, 4.247, 7.628], [-4.516, 7.845, 7.628], [-10.229, 7.845, 7.628], [-1.723, 4.28, 8.316], [-7.436, 4.28, 8.316], [-1.723, 7.815, 8.317], [-7.436, 7.815, 8.317], [-0.108, 2.014, 8.949], [-5.821, 2.014, 8.949], [-3.033, 6.046, 9.419], [-8.746, 6.046, 9.419], [-5.695, 0.004, 9.339], [-11.408, 0.004, 9.339], [-5.695, 4.025, 9.338], [-11.408, 4.025, 9.338], [-2.725, 2.015, 9.396], [-8.438, 2.015, 9.396], [-5.586, 6.048, 9.71], [-11.299, 6.048, 9.71], [-4.097, 3.747, 10.606], [-9.81, 3.747, 10.606], [-4.097, 0.286, 10.606], [-9.81, 0.286, 10.606], [-1.203, 3.806, 11.008], [-6.902, 3.825, 11.018], [-1.195, 0.239, 11.004], [-6.893, 0.217, 11.019], [-2.849, 6.052, 11.881], [-8.509, 6.058, 11.931], [-5.552, 2.028, 12.118], [-11.277, 2.034, 12.161], [-2.814, -0.013, 12.22], [-8.534, 0.004, 12.218], [-2.838, 4.04, 12.227], [-8.552, 4.038, 12.21], [-0.086, 6.032, 12.274], [-5.793, 6.066, 12.292], [-2.881, 2.011, 12.487], [-8.596, 2.015, 12.431], [-4.415, 4.341, 13.57], [-10.157, 4.23, 13.488], [-4.32, 7.794, 13.652], [-10.073, 7.842, 13.583], [-1.562, 4.339, 13.812], [-7.306, 4.226, 13.858], [-1.48, 7.715, 13.786], [-7.26, 7.871, 13.855], [-0.095, 2.008, 14.598], [-5.493, 2.028, 14.498], [-3.013, 6.02, 14.935], [-8.662, 6.032, 14.928], [-5.737, 8.174, 15.222], [-11.432, 8.083, 15.17], [-5.739, 3.949, 15.202], [-11.47, 3.981, 15.2], [-2.815, 1.938, 14.887], [-8.525, 2.062, 14.832], [-5.725, 6.071, 15.525], [0.296, 6.01, 15.559], [-3.232, 3.86, 16.357], [-9.518, 3.803, 16.164], [-2.368, -0.067, 16.394], [-9.045, 0.32, 16.435], [-13.022, 9.331, 17.915], [-15.243, 10.587, 17.91], [-6.072, 8.917, 17.818], [-8.452, 9.792, 17.972], [-10.598, 11.113, 17.869], [-12.989, 12.078, 17.646], [-15.269, 13.111, 17.97], [-6.152, 11.6, 17.83], [-8.475, 12.543, 17.874], [-10.742, 13.766, 17.84], [-12.974, 14.824, 17.903], [-15.253, 7.832, 17.853], [-6.054, 14.312, 17.766], [-8.398, 15.263, 17.936], [-10.666, 8.389, 17.737], [-11.425, 9.683, 19.905], [-13.72, 10.736, 19.961], [-16.028, 9.113, 19.964], [-6.858, 10.226, 19.95], [-9.167, 11.244, 19.978], [-11.465, 12.335, 19.939], [-13.713, 13.413, 19.945], [-16.048, 11.781, 20.002], [-6.858, 12.928, 19.912], [-9.183, 13.922, 19.94], [-11.437, 15.056, 19.932], [-13.748, 8.026, 19.987], [-16.023, 14.512, 19.95], [-6.851, 15.594, 19.926], [-9.18, 8.534, 20.04], [-12.97, 9.433, 22.093], [-15.256, 10.509, 22.093], [-6.114, 8.896, 22.093], [-8.4, 9.971, 22.093], [-10.685, 11.047, 22.093], [-12.97, 12.122, 22.093], [-15.256, 13.198, 22.093], [-6.114, 11.584, 22.093], [-8.4, 12.66, 22.093], [-10.685, 13.735, 22.093], [-12.97, 14.811, 22.093], [-15.256, 7.82, 22.093], [-6.114, 14.273, 22.093], [-8.4, 15.349, 22.093], [-10.685, 8.358, 22.093], [-11.447, 9.613, 24.221], [-13.732, 10.688, 24.221], [-16.017, 9.075, 24.221], [-6.876, 10.15, 24.221], [-9.162, 11.226, 24.221], [-11.447, 12.302, 24.221], [-13.732, 13.377, 24.221], [-16.017, 11.764, 24.221], [-6.876, 12.839, 24.221], [-9.162, 13.915, 24.221], [-11.447, 14.99, 24.221], [-13.732, 8.0, 24.221], [-16.017, 14.452, 24.221], [-6.876, 15.528, 24.221], [-9.162, 8.537, 24.221]]}, "notes_on_the_results": {"warnings": ["This interface has reacted: the film has pulled 1 O out of place, breaking each one's shortest bond to the ceramic. So these works are not those of an intact interface.", "The ceramic's top, from which the height is taken, is at its highest O, and 0.33 Å above the bare face's. Of the atoms in its outer 1 Å, 3 of 6 O have risen by 0.26 to 0.33 Å, 4 of 4 Sn have risen by 0.16 to 0.21 Å and 4 of 4 Sr have sunk by 0.31 to 0.51 Å. The rest have kept their heights within 0.1 Å.", "Relaxed from where they part, the two sides would give 2.48 J/m². The work to part is less, since a side lies lower when it's relaxed as it was first made."]}, "run_times": ["search of a film's placings with PET-MAD (140 atoms): 145 s on 16 vCPUs (AMD EPYC).", "r²SCAN+rVV10 relaxation of a slab, 5 runs (60 to 140 atoms): 38 to 1,076 s each on 16 vCPUs (AMD EPYC, Intel Xeon).", "r²SCAN+rVV10 levels of a slab (140 atoms): 106 s on 16 vCPUs (AMD EPYC)."]}